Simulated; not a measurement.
{"formula": "AgPb2Br5", "space_group": "C2/c", "property": "spin–orbit splittings at the band edges", "method": {"name": "r²SCAN with spin–orbit coupling", "program": "dft", "known_error": "In our tests on 11 semiconductors with no atom heavier than tellurium, r²SCAN's split-off energies were typically 5% under the measured ones (in Carrier and Wei, arXiv:cond-mat/0403409), while its gaps are usually too narrow, and its spin splittings have had only one test against measurement (Sakano et al., arXiv:1205.3005)."}, "notes": ["The bands, and so the gap, were made self-consistent with spin–orbit coupling, with no atom moved.", "The crystal has an inversion, which with time reversal keeps every level twofold, so no band's spins are split.", "Coordinates of k are in the reciprocal axes of the conventional cell.", "The remaining notes are on the crystal's structure and ground state.", "r²SCAN+rVV10 puts Cu's and Ag's filled d levels too high, so such a compound's gap is typically 1 to 2 eV too narrow, and can close.", "With spin–orbit coupling a gap in r²SCAN+rVV10 is usually too narrow, so it needn't be nearer the real one than the gap without."], "structure": {"cell": {"a": 16.569, "b": 7.035, "c": 7.978, "beta": 96.23}, "sites": [["Ag", "4c", 0.25, 0.25, 0], ["Pb", "8f", 0.1041, 0.231, 0.566], ["Br", "4e", 0, 0.0761, 0.25], ["Br", "8f", 0.0873, 0.3811, 0.9235], ["Br", "8f", 0.2212, 0.0876, 0.3176]], "relaxed_in": "r²SCAN+rVV10", "starting_structure": "a measured one from the Crystallography Open Database"}, "values": {"r²SCAN_gap_without_the_coupling_eV": 2.34, "r²SCAN_gap_with_the_coupling_eV": 1.73, "valence_top_at": "zone-boundary point k = (1, 0, 0)", "conduction_bottom_at": "near k = (0.94, 0.26, 0.1)", "valence_spin_splitting_meV": 0, "valence_spin_splitting_coefficient_α_eV_Å": 0, "conduction_spin_splitting_meV": 0, "conduction_spin_splitting_coefficient_α_eV_Å": 0}, "ground_state": {"method": "r²SCAN+rVV10", "program": "dft", "energy_above_hull_meV_per_atom": 0, "magnetic_order": "none"}, "notes_on_the_results": {"notes": ["Without the coupling, neither edge is a threefold level that lies clear of the other bands, so no split-off energy is given."]}, "run_times": {"this_property": ["r²SCAN single point (16 atoms, 30 k-points): 13 s on 4 vCPUs (AMD EPYC).", "r²SCAN single point (16 atoms, 100 k-points): 11 s on 16 vCPUs (AMD EPYC).", "r²SCAN single point with band energies, 2 runs (16 atoms, 30 k-points): 6 s (bands at 29 k-points) and 12 s (bands at 64 k-points) on 16 vCPUs (AMD EPYC).", "r²SCAN single point with band energies (16 atoms, 30 k-points, bands at 15 k-points): 24 s on 4 vCPUs (AMD EPYC).", "r²SCAN+SOC single point with band energies (16 atoms, 30 k-points, with a search for the band edges over many further k-points): 20 s on 16 vCPUs (AMD EPYC).", "Together these used 16 vCPU-minutes."]}}